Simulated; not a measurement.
{"formula": "LaMgCuIn", "space_group": "F-43m", "property": "Bader charges", "method": {"name": "r²SCAN, with Bader's analysis of the density", "program": "our DFT code", "known_error": "In our tests on over 100 crystals, our DFT code's and VASP's mean charges of an element differed by 0.01 e in the median, and by about 0.3 e at most, in perchlorates, where our DFT code's match a calculation with all the electrons."}, "notes": ["A Bader charge is not an oxidation state: in a salt it's usually smaller, and in an alloy it also counts how the atoms share the space.", "Our own script averages the atoms' charges, and gives any maximum of the density on a bond between two like atoms of a non-metal or metalloid to those atoms.", "Electrons between the atoms, as in an electride, count as an atom's unless the density has a maximum there."], "values": {"mean_charges_e": {"La": 1.22, "Mg": 1.43, "Cu": -1.1, "In": -1.55}, "mean_basin_volumes_Å3": {"La": 23.5, "Mg": 8.2, "Cu": 26.3, "In": 36.1}}, "structure": {"cell": {"a": 7.219}, "sites": [["La", "4a", 0, 0, 0], ["Mg", "4b", 0.5, 0.5, 0.5], ["Cu", "4c", 0.25, 0.25, 0.25], ["In", "4d", 0.75, 0.75, 0.75]], "relaxed_in": "r²SCAN", "starting_structure": "a calculated one from the Alexandria database"}, "ground_state": {"method": "r²SCAN", "program": "our DFT code", "energy_above_hull_meV_per_atom": 138, "magnetic_order": "none"}, "run_times": {"this_property": ["Our DFT code, r²SCAN single point with Bader charges (4 atoms, 13×13×13 k-mesh): 20 s on 4 vCPUs (Intel Xeon)."]}}